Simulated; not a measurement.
{"formula": "SrMgAuZn2", "space_group": "Imm2", "property": "orbital make-up of the electronic states", "method": {"name": "r²SCAN, with Löwdin's projections of the states", "program": "our DFT code", "known_error": "In our tests on 61 crystals, our DFT code and VASP agreed within 0.05 eV on a centre and 1 point on a share nine times in ten, but another choice of orbitals often changes a share by 10 to 60% of itself, and typically moves a centre by 0.1 eV, or by 0.3 for an early metal's d and 0.7 for a metal's p."}, "notes": ["Our DFT code projects the states on free atoms' orbitals, made orthogonal by Löwdin's method, and our own script averages over energy, so counts and shares are approximate.", "A shell's centre is the mean energy of the middle 80% of its filled states, over all its element's atoms, and its marks are the means around their 10% and 90% points. Its count includes its share of the bonds, so a formally empty shell has one too.", "In our tests against measurement (in arXiv:1505.05245 and arXiv:2007.11150), r²SCAN put the d states of Zn and Cd 1.6 to 3.2 eV too high.", "Energies are from the Fermi level, and states are counted down to −12 eV, or −17 for Zn 3d. A shell may have gaps between its marks, so its centre is a mean and needn't be a level. Weight in a distant band can pull a mark far out, and the centre too.", "Densities of states are of both spins, and are converged to about 5%, except beside narrow peaks and in dips. Those at the Fermi level are averaged over about 0.1 eV, so beside a steep edge they take in its tail.", "The empty d shell of Sr is projected on for the shares, and not for the counts.", "The d shell of Sr is wide enough to take in part of the neighbours' states, so its weight at the Fermi level can be too high.", "These states are calculated without spin–orbit coupling, which would split Au 5d."], "caution": "Some of these results are doubtful; see the notes after them.", "values": {"filled_shells": {"Au 5d": {"electrons_per_atom": 9.8, "centre_eV": -4.94, "lower_mark_eV": -5.6, "upper_mark_eV": -4.3}, "Zn 3d": {"electrons_per_atom": 10.0, "centre_eV": -7.41, "lower_mark_eV": -7.7, "upper_mark_eV": -7.1}}, "states_at_the_fermi_level_per_eV_per_atom": 0.51, "mean_states_per_eV_per_atom_in_ranges_from_the_fermi_level": {"−1.5 to 0 eV": 0.39, "−0.3 to 0 eV": 0.52, "0 to 0.3 eV": 0.5, "0 to 1.5 eV": 0.46}, "shares_at_the_fermi_level_percent": {"Sr 4d": 35, "Au 5d": 2, "the rest": 62}, "states_at_the_fermi_level_per_eV_per_atom_of_its_element": {"Sr 4d": 0.89, "Au 5d": 0.055, "Zn 3d": 0.006}}, "structure": {"cell": {"a": 4.246, "b": 4.342, "c": 11.915}, "sites": [["Sr", "2a", 0, 0, 0], ["Mg", "2b", 0, 0.5, 0.2467], ["Au", "2a", 0, 0, 0.6072], ["Zn", "2a", 0, 0, 0.3863], ["Zn", "2b", 0, 0.5, 0.751]], "relaxed_in": "r²SCAN", "starting_structure": "a calculated one from the Alexandria database"}, "ground_state": {"method": "r²SCAN", "program": "our DFT code", "energy_above_hull_meV_per_atom": 50, "magnetic_order": "none"}, "notes_on_the_results": {"notes": ["Within 1.5 eV of the Fermi level the density of states, per eV and atom and averaged over about 0.1 eV, is highest (0.53) at −0.15 eV. Within 1.5 eV of the Fermi level it is lowest (0.28) at the upper end of that range.", "The rest of the states lies in shells that aren't named, such as most elements' outer s, or in no orbital, as between the atoms. At the Fermi level it is so large that the named shells are a poor description. Most metals' empty p shells aren't projected on, so their neighbours' counts and shares take in part of that weight."]}, "run_times": {"this_property": ["Our DFT code, r²SCAN single point with density of states, 2 runs (5 atoms, 9×9×9 k-mesh, 17×17×17 k-mesh for the density of states): 29 to 33 s each on 16 vCPUs (AMD EPYC).", "Of these, the runs added for the analysis of the shells (methods run: r²SCAN) used 8.8 vCPU-minutes.", "Of these, the runs added for the analysis of the Fermi level (methods run: r²SCAN) used 7.7 vCPU-minutes.", "A calculation may also rest on runs that weren't added for it."]}}